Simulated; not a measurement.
{"formula": "LaGaIrO6", "space_group": "P-31c", "property": "phonon spectrum", "method": {"name": "harmonic phonons by finite displacements in r²SCAN", "program": "The DFT code for the forces and phonopy 4.13 for the interpolation, with our own scripts for the force constants and sums", "known_error": "In our tests of r²SCAN on magnetic insulators, mostly with a U, the highest optical frequency at Γ, without any longitudinal shift, was typically 1% from the measured one and at worst 35% (17 crystals), and the entropy, which lacks the spins' part, up to 22% too low (4)."}, "notes": ["The force constants are from frozen waves at 6 distinct wavevectors, on a superlattice that is at least 10 Å across.", "Its magnetic state has less symmetry than its space group, as has any distortion that comes with it, which can split modes, and where it makes two kinds of one named point, the softer is listed.", "The LO–TO splitting is from Born charges and ε∞ found by perturbation theory with PBEsol+U, on the crystal as relaxed in PBEsol+U, with a U of 2.5 eV on Ir, so the longitudinal modes and the highest frequency are less sure than the rest.", "The sums over the modes are given whether or not the crystal survives to each temperature, and leave out anharmonicity, thermal expansion and the spins' part.", "An instability between the calculated wavevectors could be missed, as could a weak one to a uniform strain.", "The Debye temperature is that of a Debye spectrum with the same mean frequency, and can lie far from the usual one, which rests on the sound waves.", "The dispersion's lines are in the reciprocal axes of the conventional cell, and run from Γ up to the wave that doubles the primitive cell. A point with * is interpolated, which is least sure for the lowest branches, and can make a real mode imaginary. At ζ = 0 the longitudinal modes have their shift for that direction. The moments make some equivalent directions unlike. Each line is only one of those, and its indices don't say which.", "The values leave out spin–orbit coupling.", "The remaining notes are on the crystal's structure and ground state.", "The magnetic orders were compared without spin–orbit coupling, which is strong on Ir, and can change which is lowest.", "r²SCAN can choose the wrong magnetic order, or give one to a crystal that really has none."], "caution": "Some of these results are doubtful; see the notes after them.", "values": {"has_imaginary_modes": null, "highest_frequency_cm-1": 737, "optical_frequencies_at_gamma_cm-1": [72, 72, 88, 88, 104, 110, 110, 116, 136, 142, 176, 188, 193, 215, 218, 253, 258, 259, 264, 266, 285, 290, 294, 295, 299, 304, 324, 388, 390, 401, 402, 444, 472, 476, 476, 482, 485, 556, 562, 577, 582, 583, 584, 590, 593, 599, 611, 614, 721, 722, 737], "frequencies_at_zone_boundary_cm-1": {"M": [8, 55, 56, 74, 85, 97, 105, 105, 113, 117, 129, 149, 163, 173, 201, 206, 212, 217, 240, 244, 245, 252, 257, 262, 282, 291, 297, 304, 339, 348, 393, 407, 413, 414, 439, 450, 482, 482, 511, 516, 557, 562, 574, 577, 582, 603, 604, 604, 605, 634, 677, 684, 700, 713], "A": [43, 43, 43, 43, 74, 74, 103, 103, 103, 103, 136, 136, 174, 174, 201, 201, 206, 206, 261, 261, 262, 262, 272, 272, 295, 295, 299, 299, 315, 315, 394, 394, 396, 396, 476, 476, 477, 477, 481, 481, 564, 564, 569, 569, 583, 583, 604, 604, 607, 607, 708, 708, 733, 733], "L": [52, 52, 70, 70, 77, 78, 105, 106, 115, 116, 139, 139, 168, 168, 200, 200, 218, 218, 243, 243, 250, 252, 260, 260, 282, 283, 304, 304, 342, 342, 402, 402, 415, 415, 446, 446, 482, 483, 515, 516, 562, 564, 574, 575, 583, 584, 604, 605, 626, 626, 680, 680, 715, 715]}, "dispersion_cm-1": {"(ζ, 0, 0)": {"ζ = 0": [0, 0, 0, 72, 72, 88, 90, 104, 110, 116, 128, 137, 142, 176, 189, 194, 215, 218, 253, 259, 264, 266, 279, 285, 292, 294, 299, 300, 304, 324, 389, 400, 401, 402, 444, 475, 476, 482, 485, 532, 557, 564, 577, 582, 583, 584, 593, 599, 611, 614, 642, 721, 722, 737], "ζ = 1/4*": [39, 50, 64, 81, 83, 87, 95, 105, 110, 113, 124, 140, 145, 158, 197, 200, 206, 218, 251, 258, 259, 264, 265, 272, 285, 297, 302, 306, 325, 330, 397, 400, 404, 408, 445, 456, 482, 485, 498, 526, 557, 567, 573, 575, 585, 594, 598, 604, 610, 622, 657, 698, 717, 731], "ζ = 1/2": [8, 55, 56, 74, 86, 98, 104, 105, 113, 118, 129, 148, 163, 173, 203, 206, 210, 216, 241, 244, 246, 253, 257, 262, 278, 288, 301, 307, 337, 347, 393, 410, 414, 417, 440, 451, 482, 484, 513, 518, 554, 565, 573, 577, 581, 601, 604, 607, 607, 634, 677, 684, 711, 719]}, "(ζ, ζ, 0)": {"ζ = 0": [0, 0, 0, 72, 72, 88, 90, 104, 110, 116, 129, 137, 142, 176, 188, 194, 215, 218, 253, 258, 264, 266, 279, 285, 290, 294, 299, 302, 304, 324, 388, 401, 401, 402, 444, 473, 476, 482, 485, 533, 559, 563, 577, 582, 583, 584, 591, 599, 611, 614, 644, 721, 722, 737], "ζ = 1/3*": [64, 65, 75, 75, 96, 97, 105, 111, 117, 118, 118, 124, 176, 176, 192, 199, 211, 214, 227, 228, 261, 265, 266, 268, 281, 282, 294, 296, 343, 349, 402, 411, 420, 421, 442, 442, 473, 480, 515, 515, 561, 562, 572, 578, 580, 580, 601, 601, 643, 643, 672, 674, 711, 712], "ζ = 1/2": [8, 55, 56, 74, 86, 98, 104, 105, 113, 118, 129, 148, 163, 173, 203, 206, 210, 216, 241, 244, 246, 253, 257, 262, 278, 288, 301, 307, 337, 347, 393, 410, 414, 417, 440, 451, 482, 484, 513, 518, 554, 565, 573, 577, 581, 601, 604, 607, 607, 634, 677, 684, 711, 719]}, "(0, 0, ζ)": {"ζ = 0": [0, 0, 0, 72, 72, 88, 89, 104, 110, 110, 132, 142, 164, 176, 188, 193, 215, 218, 258, 259, 264, 266, 270, 285, 290, 294, 295, 299, 304, 324, 388, 390, 401, 402, 472, 473, 476, 476, 482, 485, 556, 562, 577, 582, 583, 584, 591, 593, 611, 614, 683, 721, 722, 737], "ζ = 1/4*": [22, 22, 41, 62, 62, 95, 95, 96, 108, 108, 133, 139, 167, 178, 192, 197, 211, 215, 259, 260, 263, 265, 270, 278, 291, 295, 298, 302, 304, 322, 390, 392, 399, 401, 473, 474, 476, 477, 480, 484, 558, 564, 571, 576, 583, 584, 596, 599, 609, 612, 692, 718, 726, 736], "ζ = 1/2": [43, 43, 43, 43, 74, 74, 103, 103, 103, 103, 136, 136, 174, 174, 201, 201, 206, 206, 261, 261, 262, 262, 272, 272, 295, 295, 299, 299, 315, 315, 394, 394, 396, 396, 476, 476, 477, 477, 481, 481, 564, 564, 569, 569, 583, 583, 604, 604, 607, 607, 708, 708, 733, 733]}}, "density_of_states": {"bin_width_cm-1": 40, "percent_of_modes": [1, 7, 11, 6, 4, 7, 10, 7, 3, 2, 5, 5, 6, 2, 10, 7, 2, 4, 1]}, "mean_frequency_cm-1": 349, "mean_frequency_by_element_cm-1": {"La": 109, "Ga": 221, "Ir": 200, "O": 435}, "debye_temperature_of_the_mean_frequency_K": 669, "widest_gap_cm-1": 34, "branch_groups": [{"branches": 30, "range_cm-1": [0, 354], "kinetic_energy_percent": {"O": 45, "La": 20, "Ga": 18, "Ir": 17}}, {"branches": 4, "range_cm-1": [388, 421], "kinetic_energy_percent": {"O": 95}}, {"branches": 6, "range_cm-1": [439, 533], "kinetic_energy_percent": {"O": 90}}, {"branches": 14, "range_cm-1": [554, 737], "kinetic_energy_percent": {"O": 96}}], "zero_point_energy_meV_per_atom": 64.9, "vibrational_free_energy_meV_per_atom": {"50 K": 65, "100 K": 63, "200 K": 52, "298 K": 34, "600 K": -57, "1000 K": -234}, "vibrational_entropy_J_per_K_mol_atoms": {"50 K": 2.0, "100 K": 6.0, "200 K": 14.1, "298 K": 21.0, "600 K": 36.0, "1000 K": 48.2}, "isochoric_heat_capacity_J_per_K_mol_atoms": {"50 K": 3.7, "100 K": 8.3, "200 K": 15.3, "298 K": 19.2, "600 K": 23.2, "1000 K": 24.3}, "isochoric_specific_heat_at_298_K_J_per_g_K": 0.347, "mean_on_site_force_constant_N_per_m": {"La": 124, "Ga": 250, "Ir": 756, "O": 208}, "rms_displacement_along_one_axis_at_298_K_Å": null, "rms_displacement_along_one_axis_at_0_K_Å": null, "rms_displacement_by_axis_at_298_K_Å": null}, "structure": {"cell": {"a": 5.153, "c": 10.382}, "sites": [["La", "2b", 0, 0, 0], ["Ga", "2c", "1/3", "2/3", 0.25], ["Ir", "2d", "2/3", "1/3", 0.25], ["O", "12i", 0.0078, 0.3747, 0.6465]], "relaxed_in": "r²SCAN", "starting_structure": "a calculated one from the Alexandria database"}, "ground_state": {"method": "r²SCAN", "program": "dft", "energy_above_hull_meV_per_atom": 11, "magnetic_order": "antiferromagnetic", "kind_of_order_is_decided_in_this_method": false}, "notes_on_the_results": {"notes": ["The mode of 8 cm⁻¹ at M is within the calculation's noise of zero, and so might be imaginary.", "The optical frequencies at Γ are without the shift of the longitudinal modes, which takes none above the highest.", "The zone's boundary is listed only where a wave doubles the cell. The softest mode there has 54% of its kinetic energy on La, 21% on Ir and 16% on O, and moves the atoms mostly perpendicular to c. La moves furthest.", "A mode at Γ or on the zone's boundary is too soft, beside the calculation's noise, to be sure of its frequency or that it's real, so the displacements are unsettled and may be far off, and the sums at 50 to 200 K are less sure than the rest.", "The forces are those of its calculated antiferromagnetic order at 0 K.", "The remaining notes are on the crystal's structure and ground state.", "The magnetic order is undecided, since the states that were compared may fill their orbitals differently.", "Without a U, the gap in r²SCAN of a compound with moments on an open d shell can be several times too narrow."]}, "run_times": {"this_property": ["r²SCAN single point, 134 runs (spin-polarised): from 41 s (36 atoms, 120 k-points) to 5.2 min (72 atoms, 60 k-points) on 16 vCPUs, summing to 3.6 h.", "PBEsol+U single point, 6 runs (36 atoms, 24 k-points, spin-polarised): 23 to 46 s each on 4 vCPUs (Intel Xeon), summing to 3.8 min.", "PBEsol+U single point, 2 runs (36 atoms, spin-polarised): 23 s (96 k-points) and 23 s (90 k-points) on 16 vCPUs (AMD EPYC).", "PBEsol+U search for the lowest filling of the orbitals (36 atoms, 6 k-points, spin-polarised, light settings): 23 s on 4 vCPUs (Intel Xeon).", "PBEsol+U relaxation (36 atoms, 54 k-points, spin-polarised, 6 steps): 31 s on 16 vCPUs (AMD EPYC).", "PBEsol+U single point with band energies, 3 runs (36 atoms, 90 k-points, spin-polarised): from 26 s (bands at 10 k-points) to 1.7 min (bands at 121 k-points) on 16 vCPUs (AMD EPYC), summing to 2.7 min.", "PBEsol+U DFPT permittivity and Born charges with their ground state (36 atoms, 90 k-points, further k-points of its own for the field's response, spin-polarised): 4.8 min on 16 vCPUs (AMD EPYC).", "phonopy, phonon spectrum and thermal properties from given force constants (18 atoms): 6 s on 4 vCPUs (AMD EPYC).", "phonopy, phonon density of states from given force constants (18 atoms): 4 s on 4 vCPUs (AMD EPYC).", "phonopy, phonon dispersion from given force constants (18 atoms): 2 s on 4 vCPUs (AMD EPYC).", "Together these used 60 vCPU-hours."]}}